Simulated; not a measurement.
{"formula": "RbPtPaTe3", "space_group": "Cmcm", "property": "electric field gradients and quadrupole couplings", "method": {"name": "r²SCAN+rVV10", "program": "dft", "known_error": "In our tests on 74 crystals, 83 quadrupole couplings of various elements lay typically 10% from the measured ones, and within 25% four times in five, though small ones can be far off."}, "notes": ["The gradients are for atoms at rest. Vzz is the tensor's principal value of largest size. A coupling is the size of eQVzz/h, for the isotope's tabulated quadrupole moment Q (Stone, IAEA, INDC(NDS)-0833, 2021). A site's number counts its element's sites in the structure's order.", "Spin–orbit coupling is left out, which can move the gradients at and beside Pt, Pa and Te. In our tests it moved some heavy elements' by next to nothing, and Bi's in Bi₂Se₃ by over half.", "The remaining notes are on the crystal's structure and ground state.", "Few compounds of Pa have been made, so a missing competing phase is likelier than usual.", "The ground state's two gaps alone don't show whether spin–orbit coupling has inverted the bands.", "Without spin–orbit coupling, a narrow gap in r²SCAN+rVV10 of a compound of Sb, Te, Hg or Tl can be too wide as well as too narrow.", "With spin–orbit coupling a gap in r²SCAN+rVV10 is usually too narrow, unless the bands are inverted, so it needn't be nearer the real one than the gap without."], "caution": "Some of these results are doubtful; see the notes after them.", "structure": {"cell": {"a": 4.247, "b": 16.45, "c": 10.902}, "sites": [["Rb", "4c", 0, 0.2502, 0.25], ["Pt", "4c", 0, 0.5259, 0.25], ["Pa", "4a", 0, 0, 0], ["Te", "4c", 0, 0.927, 0.25], ["Te", "8f", 0, 0.3722, 0.5579]], "relaxed_in": "r²SCAN+rVV10", "starting_structure": "a calculated one from the Alexandria database"}, "values": {"sites": {"Rb": {"Vzz_1e21_V_per_m2": -1.04, "asymmetry": 0.91, "Vzz_axis": "along b", "isotope": "87Rb", "quadrupole_coupling_size_MHz": 3.37, "highest_NQR_line_MHz": 1.9}, "Pt": {"Vzz_1e21_V_per_m2": null}, "Pa": {"Vzz_1e21_V_per_m2": null}, "Te1": {"Vzz_1e21_V_per_m2": 22.3, "asymmetry": 0.73}, "Te2": {"Vzz_1e21_V_per_m2": 22.9, "asymmetry": 0.15}}}, "ground_state": {"method": "r²SCAN+rVV10", "program": "dft", "energy_above_hull_meV_per_atom": 24, "magnetic_order": "none"}, "notes_on_the_results": {"notes": ["In 10²¹ V/m², Vzz comes out as −5.11 (asymmetry 0.57) at Pt. That isn't given as a value, since it's what is left of large parts that cancel, on which our codes have disagreed.", "In 10²¹ V/m², Vzz comes out as −12.4 (asymmetry 0.98) at Pa. That isn't given as a value, since the f shell may be partly filled, and this calculation can't be relied on for which of its orbitals are filled.", "Where the asymmetry is near 1, Vzz's sign and axis say little."]}, "run_times": {"this_property": ["r²SCAN+rVV10 single point with electric field gradients (12 atoms, 120 k-points): 73 s on 4 vCPUs (Intel Xeon)."]}}